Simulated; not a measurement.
{"formula": "SrPdCuSb2", "space_group": "P4/nmm", "property": "Bader charges", "method": {"name": "r²SCAN, with Bader's analysis of the density", "program": "our DFT code", "known_error": "In our tests on over 100 crystals, our DFT code's and VASP's mean charges of an element differed by 0.01 e in the median, and by about 0.3 e at most, in perchlorates, where our DFT code's match a calculation with all the electrons."}, "notes": ["Sites are numbered by element in the order of the structure's list, and are given only where an element's atoms differ by 0.05 e or more.", "A Bader charge is not an oxidation state: in a salt it's usually smaller, and in an alloy it also counts how the atoms share the space.", "Our own script averages the atoms' charges, and gives any maximum of the density on a bond between two like atoms of a non-metal or metalloid to those atoms.", "Electrons between the atoms, as in an electride, count as an atom's unless the density has a maximum there.", "The values leave out spin–orbit coupling."], "values": {"mean_charges_e": {"Sr": 1.43, "Pd": -0.58, "Cu": -0.2, "Sb": -0.32}, "charges_of_unlike_sites_e": {"Sb1": -0.4, "Sb2": -0.25}, "mean_basin_volumes_Å3": {"Sr": 19.5, "Pd": 21.9, "Cu": 16.9, "Sb": 28.2}}, "structure": {"origin_choice": 2, "cell": {"a": 4.687, "c": 10.438}, "sites": [["Sr", "2c", 0.25, 0.25, 0.241], ["Pd", "2a", 0.75, 0.25, 0], ["Cu", "2c", 0.25, 0.25, 0.6253], ["Sb", "2b", 0.75, 0.25, 0.5], ["Sb", "2c", 0.25, 0.25, 0.8712]], "relaxed_in": "r²SCAN", "starting_structure": "a calculated one from the Open Quantum Materials Database"}, "ground_state": {"method": "r²SCAN", "program": "our DFT code", "energy_above_hull_meV_per_atom": 31, "magnetic_order": "none"}, "run_times": {"this_property": ["Our DFT code, r²SCAN single point with Bader charges (10 atoms, 384 k-points): 44 s on 4 vCPUs (Intel Xeon)."]}}